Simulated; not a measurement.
{"formula": "Ca6Ag2NS", "space_group": "P2_1/c", "property": "electric field gradients and quadrupole couplings", "method": {"name": "r²SCAN+rVV10", "program": "dft", "known_error": "In our tests on 74 crystals, none a known magnet or with a U, 83 quadrupole couplings lay typically 10% from the measured ones, but small ones can be far off, and in four salts with nearly degenerate d orbitals Fe's Mössbauer splittings were mostly 1.6 to 3 times too large."}, "notes": ["The gradients are for atoms at rest. Vzz is the tensor's principal value of largest size. A coupling is the size of eQVzz/h, for the isotope's tabulated quadrupole moment Q (Stone, IAEA, INDC(NDS)-0833, 2021). A site's number counts its element's sites in the structure's order.", "The gradients are those of the magnetic state, whose order, uneven filling of the orbitals or slight distortion can give a site a gradient or an asymmetry that the structure's symmetry forbids. Where it makes a site's atoms differ, the largest is given. An NQR line leaves out the hyperfine field of that order, which would split it."], "caution": "The crystal's structure or ground state is in some doubt; see the notes after the results.", "values": {"sites": {"Ca1": {"Vzz_1e21_V_per_m2": -5.9, "asymmetry": 0.12, "isotope": "43Ca", "quadrupole_coupling_size_MHz": 5.82, "highest_NQR_line_MHz": 1.25}, "Ca2": {"Vzz_1e21_V_per_m2": -5.6, "asymmetry": 0.15, "isotope": "43Ca", "quadrupole_coupling_size_MHz": 5.52, "highest_NQR_line_MHz": 1.18}, "Ca3": {"Vzz_1e21_V_per_m2": -5.52, "asymmetry": 0.07, "isotope": "43Ca", "quadrupole_coupling_size_MHz": 5.45, "highest_NQR_line_MHz": 1.17}, "Ag": {"Vzz_1e21_V_per_m2": -4.92, "asymmetry": 0.43}, "N": {"Vzz_1e21_V_per_m2": -0.36, "asymmetry": 0.36, "Vzz_axis": "towards a neighbouring Ca", "isotope": "14N", "quadrupole_coupling_size_MHz": 0.178, "highest_NQR_line_MHz": 0.149}, "S": {"Vzz_1e21_V_per_m2": -0.38, "asymmetry": 0.33, "isotope": "33S", "quadrupole_coupling_size_MHz": 0.646, "highest_NQR_line_MHz": 0.329}}}, "structure": {"cell": {"a": 7.054, "b": 7.234, "c": 12.263, "beta": 124.85}, "sites": [["Ca", "4e", 0.1582, 0.0145, 0.2332], ["Ca", "4e", 0.2261, 0.7227, 0.0387], ["Ca", "4e", 0.317, 0.1903, 0.0389], ["Ag", "4e", 0.2653, 0.0489, 0.7494], ["N", "2a", 0, 0, 0], ["S", "2d", 0.5, 0, 0.5]], "relaxed_in": "r²SCAN+rVV10", "starting_structure": "a calculated one from the Alexandria database"}, "ground_state": {"method": "r²SCAN+rVV10", "program": "dft", "energy_above_hull_meV_per_atom": 92, "magnetic_order": "ferromagnetic", "kind_of_order_is_decided_in_this_method": false}, "notes_on_the_results": {"notes": ["By Löwdin's projections, N's p orbital along the axis of Vzz holds 1.46 electrons, and the two across it 1.45 each on average. These counts move charge from anions to cations, so they compare only between sites with like neighbours, and to about 0.03 electron. In our tests an imbalance of under 0.2 electron followed the gradient poorly.", "At Ca1, Ca2, Ca3, Ag and S, a coarser mesh of k-points may change the gradient by up to a quarter, or by 0.04 × 10²¹ V/m² where it is small.", "The remaining notes are on the crystal's structure and ground state.", "The magnetic order is undecided, since a rougher run with opposed spins, which are slight within the atomic spheres, ended near or below parallel spins and wasn't followed up. DFT often gives a metal weak moments that the real one lacks, so this one's may not be real."]}, "run_times": {"this_property": ["r²SCAN+rVV10 single point with electric field gradients, with its SCF unconverged (20 atoms, 378 k-points, spin-polarised): 17 min on 16 vCPUs (Intel Xeon).", "r²SCAN+rVV10 single point with electric field gradients, 2 runs (20 atoms, spin-polarised): 12 min (200 k-points) and 34 min (378 k-points) on 32 vCPUs (Intel Xeon).", "r²SCAN+rVV10 single point (20 atoms, 200 k-points, spin-polarised): 8.2 min on 32 vCPUs (Intel Xeon).", "Together these used 33 vCPU-hours."]}}